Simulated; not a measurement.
{"formula": "Sn2VBr6", "space_group": "P2_1/c", "property": "effective masses", "method": {"name": "r²SCAN+U+rVV10 without spin–orbit coupling or phonons, as the bare bands' conductivity masses, averaged over each edge's carriers at 300 K", "program": "The DFT code and BoltzTraP2 26.3.1"}, "notes": ["A carrier's mass is the harmonic mean over directions.", "The distance to the next band is the least at one k-point, among the states within 0.1 eV of the edge.", "A density-of-states mass is that of one band with both spins which would hold as many carriers.", "Spin–orbit coupling on its heavy atoms can change the masses markedly.", "Spin–orbit coupling splits a degenerate valence top, and can make the holes' density-of-states mass lighter.", "The moments are held in their order, which a real crystal may have lost at 300 K. Another order, even of nearly the same energy, can halve or double a heavy mass.", "These masses can depend strongly on the U, and with the same U two codes differed by a quarter in one of our tests. Real carriers in such a crystal may hop as small polarons, which are left out.", "Coordinates of k are in the reciprocal axes of the conventional cell.", "The remaining notes are on the crystal's structure and ground state.", "In our tests on five chlorides and bromides, the gap in r²SCAN with a U was up to 1.5 eV too narrow.", "r²SCAN+U+rVV10 can choose the wrong magnetic order, or give one to a crystal that really has none."], "caution": "Some of these results are doubtful; see the notes after them.", "values": {"electron_mass_mₑ": 0.72, "electron_masses_by_direction_mₑ": {"at 5° from c": 0.28, "at 5° from the normal to the bc plane": 3.1, "along b": 3.6}, "electron_density_of_states_mass_mₑ": 1.5, "effective_density_of_conduction_states_at_300_K_per_cm3": 4.5e+19, "conduction_bottom_at": "zone-boundary point k = (0.5, 0, 0)", "distance_to_the_next_conduction_band_of_its_spin_eV": 0.0, "distance_to_the_conduction_bottom_of_the_other_spin_eV": 0.06, "hole_mass_mₑ": 8.7, "hole_masses_by_direction_mₑ": {"at 5° from the normal to the ab plane": 7.3, "along b": 8.0, "at 5° from a": 12}, "hole_density_of_states_mass_mₑ": 11, "effective_density_of_valence_states_at_300_K_per_cm3": 9.2e+20, "valence_top_at": "zone-boundary point k = (0, 0.5, 0.5)", "distance_to_the_next_valence_band_of_its_spin_eV": 0.0, "distance_to_the_valence_top_of_the_other_spin_eV": 0.98}, "structure": {"cell": {"a": 6.884, "b": 7.871, "c": 11.989, "beta": 123.94}, "sites": [["Sn", "4e", 0.3313, 0.147, 0.798], ["V", "2a", 0, 0, 0], ["Br", "4e", 0.1507, 0.0247, 0.255], ["Br", "4e", 0.2293, 0.7075, 0.0583], ["Br", "4e", 0.3642, 0.1758, 0.0434]], "relaxed_in": "r²SCAN+U+rVV10 (U = 1 eV on V)", "starting_structure": "a calculated one from the Alexandria database"}, "ground_state": {"method": "r²SCAN+U+rVV10", "program": "dft", "energy_above_hull_meV_per_atom": 9, "magnetic_order": "ferromagnetic", "kind_of_order_is_decided_in_this_method": false}, "notes_on_the_results": {"notes": ["Two bands of one spin meet at the valence top, to within 5 meV.", "HSE06 puts the valence top at zone-boundary point k = (0.5, 0, 0), so the holes' masses may differ from these.", "The remaining notes are on the crystal's structure and ground state.", "The magnetic order is undecided, since the lowest states are too close to rank with confidence.", "The gap depends on the order: in r²SCAN+U+rVV10 and on the same k-points, another state, with opposed spins and no net moment, has a gap that is 0.05 eV wider."], "on_the_method": {"known_error": "We have no test on magnets or on bands as narrow as its holes', whose masses depend strongly on the functional and the U, and whose real carriers often hop as small polarons."}}, "run_times": {"this_property": ["r²SCAN+U+rVV10 single point with band energies, 7 runs (18 atoms, 72 k-points, spin-polarised): from 27 s (bands at 1 k-point) to 1.9 min (bands at 320 k-points) on 16 vCPUs (Intel Xeon), summing to 8.8 min.", "BoltzTraP2, band interpolation and Boltzmann transport (18 atoms, 10 bands, 747 irreducible k-points): 19 s on 4 vCPUs (AMD EPYC).", "Together these used 2.4 vCPU-hours."]}}